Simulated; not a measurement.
{"formula": "Rb2TlPaF8", "space_group": "I-4m2", "property": "relaxed structure and formation energy", "method": {"name": "r²SCAN", "program": "dft", "known_error": "On compounds of Pa to Cm in our tests, with or without rVV10, it missed over 50 measured formation enthalpies by 0.07 to 0.08 eV per atom and 147 volumes by 2.2% on average. Its competing phases and elements may have used any of our builds. Put on one zero, their energies agreed within 0.13 meV per atom in nine of ten, but about one magnetic run in fifty ended in another state."}, "notes": ["A learned potential took the relaxation's first steps, and DFT finished it. No distortion of lower symmetry was looked for, except any that an order of spins or orbitals brings, so the crystal may be unstable against one.", "The values with spin–orbit coupling rest on a further run, with no atom moved. All the others leave it out. With Pa to Cm we haven't tested the coupling's effect on the formation energy against measurement, and it can differ much between functionals and between programs.", "The hull is built from a list of measured and predicted phases of these elements, in the same method. Most of those were relaxed by a learned potential and then loosely by DFT, which in a few left the potential's cell as it was.", "In our tests the cohesive energies of Th to Cm missed by up to 1 eV per atom.", "Without spin–orbit coupling, which lowers free atoms of Tl, Pb, Bi and Po, the cohesive energy is too high.", "A label such as Rb1 counts that element's sites, in the structure's order.", "The formation energy is relative to bcc Rb, hcp Tl, tetragonal Pa and F₂ molecules.", "Our list of phases has no other structure of this formula, so none was compared.", "Few compounds of Pa have been made, so a missing competing phase is likelier than usual.", "Protactinium has no stable isotope, so this crystal is radioactive.", "Where empty 5f levels set the gap, that in r²SCAN can be far narrower than a hybrid functional's, and we haven't tested it against measurement.", "With spin–orbit coupling a gap in r²SCAN is usually too narrow, so it needn't be nearer the real one than the gap without."], "values": {"formation_energy_eV_per_atom": -3.446, "energy_above_hull_meV_per_atom": 5, "cohesive_energy_eV_per_atom": 4.86, "band_gap_eV": 3.82, "gap_is_direct": false, "least_direct_gap_eV": 3.85, "density_g_per_cm3": 5.42, "volume_Å3_per_atom": 19.37, "magnetic_order": "none", "formation_energy_with_spin_orbit_eV_per_atom": -3.439, "band_gap_with_spin_orbit_eV": 3.57, "least_direct_gap_with_spin_orbit_eV": 3.6, "dimensions_of_bonding": 3, "is_polar": false, "nearest_neighbours_Å": {"Pa–F": 2.22, "Rb–F": 2.83, "Tl–F": 2.83}, "neighbours": {"Rb1": "8 F at 2.83 Å [distorted RbF₈ cube]", "Rb2": "8 F at 2.86 Å [distorted RbF₈ cube]", "Tl": "8 F at 2.83 Å [distorted TlF₈ cube]", "Pa": "8 F at 2.22 Å [PaF₈ cube]", "F": "1 Pa at 2.22 Å, 1 Tl at 2.83 Å and 2 Rb at 2.83 and 2.86 Å"}, "lowest_mixture_of_other_formulas": [{"formula": "Rb2PaF7", "space_group": "C2/c", "share_of_atoms": 0.833, "formation_energy_eV_per_atom": -3.765, "structure_is_from": "the Materials Project"}, {"formula": "TlF", "space_group": "Pbcm", "share_of_atoms": 0.167, "formation_energy_eV_per_atom": -1.882, "structure_is_from": "the Materials Project"}], "energy_above_that_mixture_meV_per_atom": 5}, "structure": {"cell": {"a": 6.173, "c": 12.199}, "sites": [["Rb", "2a", 0, 0, 0], ["Rb", "2c", 0, 0.5, 0.25], ["Tl", "2b", 0, 0, 0.5], ["Pa", "2d", 0, 0.5, 0.75], ["F", "16j", 0.2073, 0.2927, 0.855]], "relaxed_in": "r²SCAN", "before_relaxation": {"source": "a calculated one from the Alexandria database", "space_group": "I-4m2", "cell": {"a": 6.263, "c": 12.351}, "sites": [["Rb", "2a", 0, 0, 0], ["Rb", "2c", 0, 0.5, 0.25], ["Tl", "2b", 0, 0, 0.5], ["Pa", "2d", 0, 0.5, 0.75], ["F", "16j", 0.2058, 0.294, 0.8545]]}}, "notes_on_the_results": {"notes": ["Through its 8 F, Tl shares edges with 4 Pa. Through its 8 F, Pa shares edges with 4 Tl. That count leaves out Rb.", "No moments survive from a start with parallel spins.", "The band gap is indirect, from the zone-boundary point k = (0.5, 0.5, 0.5) to the zone-boundary point k = (0, 0, 1). The least direct gap lies at the zone-boundary point k = (0.5, 0.5, 0.5). Here k is in the reciprocal axes of the conventional cell."]}, "run_times": {"relaxation_and_ground_state": ["The learned potential PET-MAD, first guess at the structure, which DFT may not use (12 atoms): 14 s on 4 vCPUs (AMD EPYC).", "r²SCAN single point, 2 runs (12 atoms): 11 s (32 k-points) and 20 s (36 k-points, spin-polarised) on 4 vCPUs (Intel Xeon).", "r²SCAN relaxation (12 atoms, 36 k-points, 6 steps): 29 s on 4 vCPUs (Intel Xeon).", "r²SCAN relaxation (12 atoms, 200 k-points, 2 steps): 7 s on 16 vCPUs (Intel Xeon).", "r²SCAN single point with band energies, 2 runs (12 atoms, 36 k-points): 23 s (bands at 23 k-points) and 27 s (bands at 50 k-points) on 4 vCPUs (Intel Xeon).", "r²SCAN+SOC single point with band energies, 2 runs (12 atoms, 32 k-points): 12 s (bands at 11 k-points) and 19 s (with a search for the band edges over many further k-points) on 16 vCPUs (Intel Xeon).", "Together these used 18 vCPU-minutes."]}}